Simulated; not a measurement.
{"formula": "TiCuSi", "space_group": "Pnma", "property": "vacancy", "of": {"defect": "Ti vacancy", "charge": 0}, "method": {"name": "r²SCAN supercell, relaxed in a fixed cell", "program": "dft", "known_error": "In 25 pure metals the vacancy's energy was 0.3 eV from the measured one on average and up to 1.1 eV off; no alloy or metallic compound was checked, and of magnetic compounds only two oxides, whose O vacancies were 0.3 and 0.9 eV too high."}, "notes": ["It is in a supercell of 48 atoms that repeats every 9.4 Å.", "In the compound the chemical potential of Ti is at most its element's, and wherever it is lower, the vacancy costs less by as much."], "structure": {"cell": {"a": 6.17, "b": 3.732, "c": 7.082}, "sites": [["Ti", "4c", 0.0174, 0.25, 0.1842], ["Cu", "4c", 0.1559, 0.25, 0.5688], ["Si", "4c", 0.2689, 0.25, 0.885]], "relaxed_in": "r²SCAN", "starting_structure": "a calculated one from the Materials Project"}, "values": {"formation_energy_with_its_atom_put_in_its_element_eV": 2.98, "the_same_with_no_atom_moved_eV": 3.08, "element_as": "ω-Ti (space group P6/mmm, lower in r²SCAN than its usual form)", "change_of_net_moment_muB": 0.0}, "ground_state": {"method": "r²SCAN", "program": "dft", "energy_above_hull_meV_per_atom": 0, "magnetic_order": "none"}, "notes_on_the_results": {"notes": ["Relaxing moves the nearest atoms: 5 Si by 0.04 Å inwards on average; 6 Cu by between 0.09 Å inwards and 0.03 Å outwards.", "A learned potential (PET-OMat) gave DFT its first guess, and found no other low minimum by pushing the atoms around this vacancy."]}, "run_times": {"this_property": ["The learned potential PET-OMat, relaxations of a supercell with a vacancy (47 atoms, 1 defect position): 26 s on 16 vCPUs (AMD EPYC).", "r²SCAN relaxation in a fixed cell, 2 runs (3×3×3 k-mesh, 4 steps): 89 s (47 atoms) and 2.0 min (48 atoms) on 4 vCPUs.", "r²SCAN single point, 4 runs: from 17 s (12 atoms, 108 k-points) to 3.4 min (47 atoms, 3×3×3 k-mesh, spin-polarised) on 4 vCPUs (Intel Xeon), summing to 8.1 min.", "r²SCAN single point, 2 runs: 17 s (12 atoms, 864 k-points) and 4.4 min (47 atoms, 6×6×6 k-mesh) on 16 vCPUs (AMD EPYC).", "Together these used 2.1 vCPU-hours.", "Its runs, timed or not, include those on the perfect crystal, but not any shared ones behind its element's energy."]}}